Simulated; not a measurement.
{"formula": "Mn3Co4Al", "space_group": "I4/mmm", "property": "surface energy and work function", "of": {"face": "(1 0 1)", "terminations": ["Co, with Al at 0.48 Å beneath it as cut", "Mn, with Co at 0.46 Å, Mn at 0.95 Å, Co at 1.43 Å and Mn at 1.89 Å beneath it as cut"]}, "method": {"name": "r²SCAN on a slab", "program": "dft", "known_error": "In our r²SCAN tests on four faces of Fe and Ni, work functions were 0.25 to 1.0 eV too low, and Fe's mean surface energy matched measurement; other magnets' are untested."}, "notes": ["The slab was started in the crystal's magnetic order, and no other was tried at the face.", "The surface stress is rough: in our test on one face of a metal, it went from 0.8 to 1.9 N/m with the mesh and the thickness.", "The moments are sizes, for each element's outermost atoms, however deep those lie. Each is within a sphere whose radius is about 0.4 of its atom's shortest bond, so a change in that bond at the face changes the value by that alone.", "The cut breaks 33.1 Mn–Co (2.43 to 2.47 Å), 20.7 Co–Co (2.78 to 2.83 Å), 12.4 Mn–Al (2.83 to 2.84 Å), 8.3 Co–Al (2.47 Å) and 8.3 Mn–Mn (2.83 Å) bonds per nm², for the two new faces together.", "The slab's two sides differ, so its energy and stress are their means, and any pair of numbers is in the order of the terminations.", "The slab is bare and stoichiometric. A learned potential (PET-OMat) chose its cut and starting positions, from which r²SCAN relaxed it, with its middle held. A reconstruction may have been missed, and no other thickness was tried.", "The remaining notes are on the crystal's structure and ground state.", "r²SCAN puts the magnetic metals Cr, Fe and Co too low in energy beside many of their compounds, so one that has been made can seem unstable, most of all where that element is among its competing phases.", "r²SCAN can give a metal moments that are too large, or that the real one lacks, and can choose the wrong order.", "r²SCAN's large moments on Mn made several metals' volumes over 5% too large in our tests."], "structure": {"cell": {"a": 4, "c": 11.385}, "sites": [["Mn", "2a", 0, 0, 0], ["Mn", "4e", 0, 0, 0.2507], ["Co", "8g", 0, 0.5, 0.1279], ["Al", "2b", 0, 0, 0.5]], "relaxed_in": "r²SCAN", "starting_structure": "a calculated one from the Alexandria database", "slab": {"atoms": 24, "thickness_A": 11.3, "surface_cell": {"a": 4.0, "b": 6.36, "gamma": 108.3}}}, "values": {"mean_surface_energy_J_per_m2": 2.65, "work_function_eV": [4.39, 3.9], "mean_tensile_surface_stress_averaged_over_directions_N_per_m": -1.1, "outer_atoms_move_out_from_slab_middle_A": [{"Co": -0.17}, {"Mn": 0.02}], "moment_within_spheres_of_topmost_atoms_μB": [{"Co": 1.89, "Mn": 3.22}, {"Co": 1.8, "Mn": 3.91}], "their_moment_within_spheres_in_the_crystal_μB": [{"Co": 1.02, "Mn": 2.85}, {"Co": 1.02, "Mn": 2.85}]}, "ground_state": {"method": "r²SCAN", "program": "dft", "energy_above_hull_meV_per_atom": 45, "magnetic_order": "ferromagnetic"}, "notes_on_the_results": {"notes": ["Another cut of this face gives 2.64 J/m², as the mean of its two sides.", "Another cut of this face gives 2.68 J/m²."]}, "run_times": {"this_property": ["The learned potential PET-OMat, first guess at the structure, which DFT may not use (8 atoms): 9 s on 4 vCPUs (AMD EPYC).", "The learned potential PET-OMat, screening and relaxations of candidate slabs, 3 runs (at most 96 atoms): from 35 s (1 face) to 2.3 min (14 faces) on 16 vCPUs, summing to 3.6 min.", "r²SCAN relaxation in a fixed cell (48 atoms, 49 k-points, spin-polarised, cell with vacuum, 6 steps): 8 s on one H100 GPU.", "r²SCAN single point (48 atoms, 100 k-points, spin-polarised, cell with vacuum): 2.9 min on 16 vCPUs (Intel Xeon).", "r²SCAN single point (8 atoms, 3,300 k-points, spin-polarised): 9 s on one H100 GPU.", "r²SCAN single point, 2 runs (8 atoms, spin-polarised): 2.2 min (3,528 k-points) and 4.5 min (2,352 k-points) on 4 vCPUs.", "r²SCAN relaxation in a fixed cell, 4 runs (spin-polarised, cell with vacuum): from 39 s (16 atoms, 81 k-points, 8 steps) to 9.5 min (48 atoms, 30 k-points, 10 steps) on 16 vCPUs (AMD EPYC), summing to 15 min.", "r²SCAN single point, 6 runs (spin-polarised): from 28 s (16 atoms, 196 k-points, cell with vacuum) to 6.3 min (48 atoms, 63 k-points, cell with vacuum) on 16 vCPUs (AMD EPYC), summing to 15 min.", "Together these used 10 vCPU-hours and 17 s of an H100.", "These runs were for 5 cuts of its faces together."]}}